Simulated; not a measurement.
{"formula": "HgZnS2", "space_group": "Cm", "property": "point defect", "of": {"defect": "S vacancy", "site": ["S", "2a", 0.4386, 0, 0.7799]}, "method": {"name": "DD-RSH-CAM supercell at one k-point, with the atoms held where r²SCAN left them after a search in PBEsol, and corrected for its size", "program": "VASP 6.6.1, with our DFT code for the band gap and the permittivities, and pydefect 0.10.1 for the correction", "known_error": "Seven anion vacancies' levels were 0.2 eV from measured ones on average."}, "notes": ["VASP then ran DD-RSH-CAM on four of the defect's structures and on the perfect cell, with the atoms held. Those are the states that were stable in r²SCAN or might become so, and the hybrid hasn't tested any other charge. The valence-band top is the perfect cell's highest level, moved by r²SCAN's step from its k-point to the true top, and the gap of 1.9 eV is DD-RSH-CAM's by our DFT code. These values leave out spin–orbit coupling, which hardly changes the ground state's gap. DD-RSH-CAM's share of exact exchange falls from 100% at short range to 14% at long range, which is the inverse of the crystal's electronic permittivity, and is half way between at 0.4 Å."], "caution": "The crystal's structure or ground state is in some doubt; see the notes after the results.", "structure": {"cell": {"a": 13.21, "b": 3.96, "c": 6.98, "beta": 99.4}, "sites": [["Hg", "2a", 0, 0, 0], ["Hg", "2a", 0.2428, 0, 0.7271], ["Zn", "2a", 0.4916, 0, 0.4785], ["Zn", "2a", 0.7483, 0, 0.2392], ["S", "2a", 0.1968, 0, 0.0686], ["S", "2a", 0.4386, 0, 0.7799], ["S", "2a", 0.6703, 0, 0.5165], ["S", "2a", 0.9279, 0, 0.317]], "relaxed_in": "r²SCAN", "starting_structure": "a calculated one from the Alexandria database"}, "values": {"host_band_gap_eV": 1.91, "stable_charges": [2, 0], "transition_levels": [{"charges": "+2/0", "above_valence_band_eV": 1.14, "below_conduction_band_eV": 0.77}]}, "ground_state": {"method": "r²SCAN", "program": "our DFT code", "energy_above_hull_meV_per_atom": 29, "magnetic_order": "none"}, "notes_on_the_results": {"notes": ["Charges from +2 to −2 were calculated, in a supercell of 48 atoms whose images lie 10.6 Å apart. There, at one mean-value k-point, away from Γ, VASP relaxed 17 defect structures with PBEsol, and then, with r²SCAN, the best at each charge that the defect held. A relaxation stops, often at its first step in the second functional, once it is predicted to gain under 4 meV more in the first or 8 meV in the second, and that gain is counted. One that runs out of steps may have up to 50 meV left. The size correction (after Kumagai and Oba) uses a static permittivity of 12.5 to 16.0 by axis. Of three sites it is on the one that is lowest at a charge of +2, by 0.24 and 0.39 eV in PBEsol. Its other charges were started only there, and on another site its levels may differ. Of the four sites that S has, only three were calculated.", "As the Fermi level rises through the gap, the defect's charge goes from +2 to 0. (+2/0) lies 1.14 eV above the valence-band top and 0.77 eV below the conduction-band bottom. It takes more than one electron at once (negative U), and there the charge +1 lies 0.74 eV higher by a hydrogen-like estimate. No negative state was found to be stable in the gap (though the crossing (0/−1) lies only 0.44 eV inside the conduction band).", "Counting from the valence-band top, the study from r²SCAN's energies, in HSE06's gap of 1.5 eV, has (+2/0) at 0.78 eV. That puts (+2/0) 0.75 eV below HSE06's conduction-band bottom.", "At a charge of +2, its nearest Zn (at first 2.32 Å away) moves about 0.6 Å outwards, and its 3 nearest Hg (at first 2.55 Å away) move about 0.5 Å outwards. At a charge of 0, its nearest Zn (at first 2.32 Å away) moves about 0.55 Å outwards, and its 3 nearest Hg (at first 2.55 Å away) move about 0.65 Å inwards.", "The remaining notes are on the crystal's structure and ground state.", "Without spin–orbit coupling, a narrow gap in r²SCAN of a compound of Sb, Te, Hg or Tl can be too wide as well as too narrow."]}, "run_times": {"this_property": ["Our DFT code, r²SCAN DFPT permittivity and Born charges with their ground state (8 atoms, 128 k-points, further k-points of its own for the field's response): 41 s on 16 vCPUs (AMD EPYC).", "Our DFT code, RPA@r²SCAN dielectric matrix at one q-point with its ground state (8 atoms, 4 k-points, 751 empty bands, 150 eV screening cutoff): 14 s on 16 vCPUs (Intel Xeon).", "Our DFT code, DD-RSH-CAM single point (8 atoms, 80 k-points): 67 s on 16 vCPUs (Intel Xeon).", "Our DFT code, r²SCAN single point (8 atoms, 60 k-points): 12 s on 4 vCPUs (Intel Xeon).", "Our DFT code, HSE06 single point (8 atoms, 80 k-points): 56 s on 16 vCPUs (Intel Xeon).", "Our DFT code, r²SCAN single point with band energies (8 atoms, 135 k-points, bands at 4 k-points): 21 s on 4 vCPUs (Intel Xeon).", "Our DFT code, r²SCAN DFPT Γ-point phonons, permittivity and Born charges with their ground state (8 atoms, 128 k-points, further k-points of its own for the field's response): 67 s on 16 vCPUs (AMD EPYC).", "pydefect, finite-size charge corrections, 20 runs: 2 to 4 s each on 4 vCPUs, summing to 43 s.", "Its runs, timed or not, include those on the perfect crystal, and the semilocal search for the defect's structures."]}}